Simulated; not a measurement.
{"material": "CuAl₂ on 3C-SiC(001)", "family": "contacts to silicon carbide", "design": {"semiconductor": "3C-SiC", "face": "(001)", "contact": "CuAl2"}, "name": "CuAl₂ on 3C-SiC(001)", "semiconductor": "3C-SiC", "semiconductor_face": "(001)", "contact": "CuAl2", "contact_structure": "relaxed from COD 9012196", "contact_space_group": "I4/mcm", "spin": "none, so any magnetic order is left out", "terminating_element": null, "segregated_element": null, "method": "Periodic cells of alternating semiconductor and contact, each with two interfaces and its own orientation of the contact, which takes the strain. The learned potential PET-MAD chose each cell's endings and arrangement. Our DFT code then relaxed all but the semiconductor's middle in r²SCAN (PAW, 480 eV). A barrier joins r²SCAN's Fermi level to the bulk's HSE06 band edges through the electrostatic potential in that middle, with spin–orbit coupling in the valence edge. It and the interface energy are means of the cell's two interfaces. The interface energy is against the bulk semiconductor and the strained contact, whose strain energy is the learned potential's, at the chemical potentials given, which are in the middle of any range that is left free, and against the pure element for any added atoms. That with no reservoir has each cell at the potentials that favour it least, of those that the two crystals allow. A relaxation has settled once its forces are under 0.12 eV/Å and the next step promises under 0.03 eV, or once they are under 0.35 eV/Å and two steps have gained under 0.03 eV.", "check_against_measurements": {"summary": "This method failed its comparison with measurements on such contacts. Against 8 published barriers of cleanly laid or reacted contacts on bare 6H-SiC, it was 0.39 eV off (root mean square), and 0.18 eV too high on average. Seven more, on oxygen-covered 3C-SiC, were 0.71 eV too low. Over all 15, the difference between two contacts was 0.51 eV off, which is worse than the 0.41 eV of predicting none, and had the right sign in only 12 of 23 pairs that differ by 0.2 eV or more. Most compounds, and interface energies, are unchecked. The calculated gaps are 0.11 to 0.14 eV under the measured ones in Hara's thesis (Kyoto University). So these values are this method's, and aren't known to be a real contact's.", "properties": {}}, "notes": ["every interface is clean and at 0 K; the search lets the outer 3 to 4 Å of each crystal mix, which for a reactive metal can take up most or all of the contact, as that may be only 11 Å thick", "the search is short and can miss the lowest arrangement, and the barriers have no image lowering or band bending", "the k-mesh is shifted to leave out the zone's centre, so states at a band's very edge aren't sampled; a negative barrier means that the Fermi level lies in the band, and its size is rough", "VASP supplied the band edges' small steps from the k-mesh to the true extrema, and the spin–orbit shift"], "caution": "Some of these results are doubtful; see the notes after them.", "electron_barrier_eV": 0.16, "hole_barrier_eV": 2.06, "hse06_band_gap_eV": 2.22, "interface_energy_J_per_m2": 1.92, "interface_energy_with_no_reservoir_J_per_m2": 2.26, "values_are": "means over the cells", "cells_without_a_result": 0, "barrier_standard_error_eV": 0.23, "barrier_standard_error_is": "from these cells' scatter", "chemical_potentials_against_the_elements_eV": {"Si": -0.36, "C": -0.36, "Cu": -0.24, "Al": -0.12}, "cells": [{"contact_face": "(001)", "contact_strains_percent": [2.7, 2.5], "area_angstrom2": 37.9, "formula": "C36Al24Cu10Si40", "electron_barrier_eV": -0.07, "hole_barrier_eV": 2.29, "interface_energy_J_per_m2": 1.82, "k_mesh": [4, 4, 1], "largest_force_eV_per_angstrom": 0.093, "relaxation_settled": true, "thickest_mixed_layer_angstrom": 0.0, "contact_atoms": 34, "contact_atoms_over_3.6_angstrom_from_the_semiconductors": 26, "structure_from_the_learned_potential": {"lattice_angstrom": [[6.157, 0.0, 0.0], [0.0, 6.157, 0.0], [-3.059, -0.016, 35.891]], "species": ["Al", "Al", "Al", "Al", "Cu", "Cu", "Al", "Al", "Al", "Al", "Si", "Si", "Si", "Si", "C", "C", "C", "C", "Si", "Si", "Si", "Si", "C", "C", "C", "C", "Si", "Si", "Si", "Si", "C", "C", "C", "C", "Si", "Si", "Si", "Si", "C", "C", "C", "C", "Si", "Si", "Si", "Si", "C", "C", "C", "C", "Si", "Si", "Si", "Si", "C", "C", "C", "C", "Si", "Si", "Si", "Si", "C", "C", "C", "C", "Si", "Si", "Si", "Si", "C", "C", "C", "C", "Si", "Si", "Si", "Si", "C", "C", "C", "C", "Si", "Si", "Si", "Si", "Al", "Al", "Al", "Al", "Cu", "Cu", "Al", "Al", "Al", "Al", "Cu", "Cu", "Al", "Al", "Al", "Al", "Cu", "Cu", "Al", "Al", "Al", "Al", "Cu", "Cu"], "cartesian_positions_angstrom": [[5.577, 0.978, -14.985], [0.577, 4.055, -14.988], [2.488, 2.141, -14.988], [3.664, 5.218, -14.986], [4.614, 3.091, -13.653], [1.533, 6.17, -13.653], [0.016, 1.58, -12.378], [3.06, 4.606, -12.381], [6.14, 4.655, -12.38], [3.099, 1.518, -12.386], [1.526, 4.589, -10.35], [4.623, 1.512, -10.349], [4.607, 4.655, -10.35], [1.554, 1.576, -10.351], [4.616, 3.084, -9.287], [1.537, 0.005, -9.288], [4.616, 6.162, -9.24], [1.538, 3.083, -9.24], [3.082, 3.083, -8.169], [3.072, 0.003, -8.17], [0.004, 6.162, -8.17], [6.151, 3.082, -8.17], [3.077, 4.621, -7.087], [3.078, 1.543, -7.088], [-0.001, 1.543, -7.087], [-0.001, 4.622, -7.088], [4.617, 1.54, -5.988], [1.539, 1.543, -5.988], [4.617, 4.621, -5.988], [1.538, 4.619, -5.988], [1.539, 0.002, -4.905], [1.539, 3.08, -4.903], [4.618, 0.002, -4.903], [4.618, 3.08, -4.905], [3.079, 3.079, -3.81], [3.079, 0.0, -3.81], [6.157, 3.079, -3.81], [6.157, 0.0, -3.81], [3.079, 4.618, -2.721], [3.079, 1.539, -2.721], [6.157, 4.618, -2.721], [6.157, 1.539, -2.721], [4.618, 1.539, -1.633], [4.618, 4.618, -1.633], [1.539, 1.539, -1.633], [1.539, 4.618, -1.633], [4.618, 3.079, -0.544], [4.618, 0.0, -0.544], [1.539, 3.079, -0.544], [1.539, 0.0, -0.544], [0.0, 0.0, 0.544], [0.0, 3.079, 0.544], [3.079, 0.0, 0.544], [3.079, 3.079, 0.544], [0.0, 1.539, 1.633], [0.0, 4.618, 1.633], [3.079, 1.539, 1.633], [3.079, 4.618, 1.633], [1.539, 4.618, 2.721], [1.539, 1.539, 2.721], [4.618, 4.618, 2.721], [4.618, 1.539, 2.721], [1.539, 0.0, 3.81], [1.539, 3.079, 3.81], [4.618, 0.0, 3.81], [4.618, 3.079, 3.81], [3.08, 3.077, 4.895], [3.078, -0.002, 4.894], [6.156, 3.076, 4.894], [6.159, -0.001, 4.894], [3.079, 1.537, 5.992], [6.158, 4.616, 5.992], [3.078, 4.616, 5.994], [-0.0, 1.537, 5.994], [1.541, 1.541, 7.076], [1.538, 4.61, 7.077], [4.617, 1.53, 7.077], [4.62, 4.62, 7.076], [4.617, 3.076, 8.145], [1.538, -0.002, 8.147], [1.539, 3.075, 8.195], [4.618, -0.004, 8.196], [3.112, 3.078, 9.255], [6.123, 3.063, 9.255], [3.045, 6.121, 9.256], [0.033, 0.022, 9.258], [3.07, 1.513, 11.275], [0.044, 4.622, 11.277], [3.111, 4.59, 11.294], [6.117, 1.557, 11.299], [1.553, 3.057, 12.557], [4.63, 6.134, 12.559], [3.676, 2.104, 13.883], [5.594, 4.021, 13.886], [0.6, 0.942, 13.893], [2.509, 5.184, 13.898], [1.556, 3.063, 14.998], [4.633, 6.142, 14.998], [5.606, 2.093, 16.207], [0.583, 5.168, 16.206], [3.661, 4.043, 16.21], [2.533, 0.966, 16.211], [4.635, 6.148, 17.397], [1.555, 3.068, 17.397], [2.53, 5.181, 18.582], [3.663, 2.101, 18.584], [0.579, 0.971, 18.589], [5.614, 4.049, 18.59], [1.556, 3.078, 19.797], [4.634, 6.154, 19.797]]}, "structure_relaxed_in_r2scan": {"lattice_angstrom": [[6.157, 0.0, 0.0], [0.0, 6.157, 0.0], [-3.074, 0.003, 35.996]], "species": ["Al", "Al", "Al", "Al", "Cu", "Cu", "Al", "Al", "Al", "Al", "Si", "Si", "Si", "Si", "C", "C", "C", "C", "Si", "Si", "Si", "Si", "C", "C", "C", "C", "Si", "Si", "Si", "Si", "C", "C", "C", "C", "Si", "Si", "Si", "Si", "C", "C", "C", "C", "Si", "Si", "Si", "Si", "C", "C", "C", "C", "Si", "Si", "Si", "Si", "C", "C", "C", "C", "Si", "Si", "Si", "Si", "C", "C", "C", "C", "Si", "Si", "Si", "Si", "C", "C", "C", "C", "Si", "Si", "Si", "Si", "C", "C", "C", "C", "Si", "Si", "Si", "Si", "Al", "Al", "Al", "Al", "Cu", "Cu", "Al", "Al", "Al", "Al", "Cu", "Cu", "Al", "Al", "Al", "Al", "Cu", "Cu", "Al", "Al", "Al", "Al", "Cu", "Cu"], "cartesian_positions_angstrom": [[5.566, 0.95, -15.042], [0.594, 4.028, -15.041], [2.485, 2.121, -15.042], [3.675, 5.2, -15.043], [4.619, 3.075, -13.679], [1.541, 6.153, -13.679], [0.044, 1.588, -12.44], [3.036, 4.559, -12.441], [6.116, 4.668, -12.439], [3.122, 1.482, -12.439], [1.53, 4.583, -10.375], [4.63, 1.505, -10.375], [4.607, 4.646, -10.375], [1.55, 1.568, -10.374], [4.619, 3.076, -9.306], [1.54, -0.003, -9.307], [4.618, 6.154, -9.256], [1.54, 3.076, -9.256], [3.084, 3.076, -8.183], [3.074, -0.001, -8.183], [0.005, 6.154, -8.183], [6.153, 3.077, -8.183], [3.079, 4.616, -7.091], [3.079, 1.537, -7.09], [0.0, 1.537, -7.091], [-0.0, 4.616, -7.09], [4.618, 1.537, -5.995], [1.539, 1.54, -5.995], [4.618, 4.619, -5.995], [1.54, 4.615, -5.995], [1.539, -0.001, -4.905], [1.539, 3.078, -4.903], [4.618, -0.001, -4.903], [4.618, 3.078, -4.905], [3.079, 3.079, -3.81], [3.079, 0.0, -3.81], [6.157, 3.079, -3.81], [6.157, 0.0, -3.81], [3.079, 4.618, -2.721], [3.079, 1.539, -2.721], [6.157, 4.618, -2.721], [6.157, 1.539, -2.721], [4.618, 1.539, -1.633], [4.618, 4.618, -1.633], [1.539, 1.539, -1.633], [1.539, 4.618, -1.633], [4.618, 3.079, -0.544], [4.618, 0.0, -0.544], [1.539, 3.079, -0.544], [1.539, 0.0, -0.544], [0.0, 0.0, 0.544], [0.0, 3.079, 0.544], [3.079, 0.0, 0.544], [3.079, 3.079, 0.544], [0.0, 1.539, 1.633], [0.0, 4.618, 1.633], [3.079, 1.539, 1.633], [3.079, 4.618, 1.633], [1.539, 4.618, 2.721], [1.539, 1.539, 2.721], [4.618, 4.618, 2.721], [4.618, 1.539, 2.721], [1.539, 0.0, 3.81], [1.539, 3.079, 3.81], [4.618, 0.0, 3.81], [4.618, 3.079, 3.81], [3.08, 3.08, 4.903], [3.077, -0.0, 4.903], [6.156, 3.078, 4.903], [6.159, 0.001, 4.903], [3.079, 1.54, 5.998], [6.157, 4.618, 5.998], [3.078, 4.618, 5.999], [0.0, 1.54, 5.999], [1.54, 1.545, 7.093], [1.539, 4.614, 7.093], [4.618, 1.536, 7.093], [4.618, 4.623, 7.093], [4.618, 3.08, 8.166], [1.539, 0.001, 8.165], [1.539, 3.08, 8.217], [4.618, 0.001, 8.217], [3.11, 3.065, 9.282], [6.125, 3.095, 9.283], [3.047, 6.151, 9.283], [0.032, 0.009, 9.283], [3.014, 1.485, 11.353], [0.066, 4.672, 11.354], [3.144, 4.561, 11.35], [6.088, 1.595, 11.351], [1.54, 3.076, 12.587], [4.618, 6.154, 12.587], [3.668, 2.13, 13.946], [5.575, 4.02, 13.948], [0.59, 0.943, 13.943], [2.496, 5.21, 13.946], [1.545, 3.075, 15.031], [4.623, 6.154, 15.031], [5.603, 2.088, 16.254], [0.566, 5.167, 16.254], [3.645, 4.063, 16.254], [2.524, 0.984, 16.254], [4.624, 6.154, 17.45], [1.546, 3.076, 17.451], [2.533, 5.175, 18.646], [3.637, 2.097, 18.646], [0.558, 0.978, 18.646], [5.612, 4.056, 18.646], [1.546, 3.077, 19.87], [4.624, 6.155, 19.87]]}}, {"contact_face": "(100)", "contact_strains_percent": [2.6, -3.8], "area_angstrom2": 56.9, "formula": "C54Al32Cu15Si59", "electron_barrier_eV": 0.39, "hole_barrier_eV": 1.83, "interface_energy_J_per_m2": 2.03, "rough_electron_barriers_at_the_semiconductors_upper_and_lower_faces_from_the_field_in_its_middle_eV": [0.44, 0.33], "k_mesh": [4, 4, 1], "largest_force_eV_per_angstrom": 0.136, "relaxation_settled": true, "thickest_mixed_layer_angstrom": 0.0, "contact_atoms": 47, "contact_atoms_over_3.6_angstrom_from_the_semiconductors": 33, "structure_from_the_learned_potential": {"lattice_angstrom": [[6.157, 0.0, 0.0], [0.0, 9.236, 0.0], [-1.444, 4.201, 33.763]], "species": ["Cu", "Cu", "Cu", "Cu", "Al", "Al", "Al", "Al", "Al", "Al", "Al", "Al", "Cu", "Cu", "Cu", "Si", "Si", "Si", "Si", "Si", "Si", "C", "C", "C", "C", "C", "C", "Si", "Si", "Si", "Si", "Si", "Si", "C", "C", "C", "C", "C", "C", "Si", "Si", "Si", "Si", "Si", "Si", "C", "C", "C", "C", "C", "C", "Si", "Si", "Si", "Si", "Si", "Si", "C", "C", "C", "C", "C", "C", "Si", "Si", "Si", "Si", "Si", "Si", "C", "C", "C", "C", "C", "C", "Si", "Si", "Si", "Si", "Si", "Si", "C", "C", "C", "C", "C", "C", "Si", "Si", "Si", "Si", "Si", "Si", "C", "C", "C", "C", "C", "C", "Si", "Si", "Si", "Si", "Si", "Si", "C", "C", "C", "C", "C", "C", "Si", "Si", "Si", "Si", "Si", "Si", "C", "C", "C", "C", "C", "C", "Si", "Si", "Si", "Si", "Si", "Al", "Al", "Al", "Al", "Al", "Al", "Al", "Al", "Cu", "Cu", "Cu", "Cu", "Al", "Al", "Al", "Al", "Al", "Al", "Al", "Al", "Cu", "Cu", "Cu", "Cu", "Al", "Al", "Al", "Al", "Al", "Al", "Al", "Al"], "cartesian_positions_angstrom": [[3.031, 0.807, -14.788], [3.122, 5.436, -14.805], [3.067, 7.738, -14.776], [3.089, 3.12, -14.715], [5.244, 4.161, -14.108], [5.163, 9.039, -13.863], [0.929, 2.14, -14.038], [1.001, 6.41, -13.852], [1.763, 8.928, -12.927], [4.369, 6.554, -12.916], [3.535, 1.816, -12.538], [2.696, 4.412, -12.514], [0.09, 4.928, -12.044], [6.063, 1.251, -12.026], [0.003, 7.716, -11.921], [1.605, 1.528, -10.413], [4.578, 4.638, -10.408], [4.358, 7.673, -10.353], [1.794, 7.726, -10.355], [1.537, 4.628, -10.301], [4.594, 1.539, -10.294], [1.549, 3.065, -9.279], [4.605, 3.104, -9.274], [4.596, 9.224, -9.252], [4.58, 6.146, -9.253], [1.558, 6.176, -9.254], [1.576, 0.021, -9.254], [0.011, 9.23, -8.2], [6.146, 6.171, -8.198], [-0.0, 3.081, -8.188], [3.077, 3.084, -8.166], [3.076, 6.152, -8.14], [3.079, 0.012, -8.139], [0.001, 4.624, -7.102], [6.155, 1.54, -7.102], [-0.0, 7.701, -7.096], [3.082, 1.554, -7.071], [3.073, 4.612, -7.07], [3.078, 7.699, -7.067], [1.535, 1.544, -5.991], [4.621, 4.618, -5.991], [4.624, 1.543, -5.989], [1.535, 7.697, -5.988], [4.622, 7.7, -5.989], [1.532, 4.618, -5.989], [1.535, 3.08, -4.9], [1.536, 6.157, -4.9], [1.536, 0.003, -4.903], [4.621, 3.081, -4.9], [4.62, 6.158, -4.903], [4.62, 0.004, -4.901], [3.079, 0.0, -3.81], [3.079, 3.079, -3.81], [3.079, 6.157, -3.81], [6.157, 0.0, -3.81], [6.157, 3.079, -3.81], [6.157, 6.157, -3.81], [3.079, 1.539, -2.721], [3.079, 4.618, -2.721], [3.079, 7.696, -2.721], [6.157, 1.539, -2.721], [6.157, 4.618, -2.721], [6.157, 7.696, -2.721], [4.618, 7.696, -1.633], [4.618, 1.539, -1.633], [4.618, 4.618, -1.633], [1.539, 7.696, -1.633], [1.539, 1.539, -1.633], [1.539, 4.618, -1.633], [4.618, 0.0, -0.544], [4.618, 3.079, -0.544], [4.618, 6.157, -0.544], [1.539, 0.0, -0.544], [1.539, 3.079, -0.544], [1.539, 6.157, -0.544], [0.0, 6.157, 0.544], [0.0, 0.0, 0.544], [0.0, 3.079, 0.544], [3.079, 6.157, 0.544], [3.079, 0.0, 0.544], [3.079, 3.079, 0.544], [0.0, 7.696, 1.633], [0.0, 1.539, 1.633], [0.0, 4.618, 1.633], [3.079, 7.696, 1.633], [3.079, 1.539, 1.633], [3.079, 4.618, 1.633], [1.539, 4.618, 2.721], [1.539, 7.696, 2.721], [1.539, 1.539, 2.721], [4.618, 4.618, 2.721], [4.618, 7.696, 2.721], [4.618, 1.539, 2.721], [1.539, 6.157, 3.81], [1.539, 0.0, 3.81], [1.539, 3.079, 3.81], [4.618, 6.157, 3.81], [4.618, 0.0, 3.81], [4.618, 3.079, 3.81], [3.079, 3.085, 4.901], [3.079, 6.155, 4.902], [3.079, -0.012, 4.901], [6.157, 3.09, 4.891], [6.158, 6.155, 4.904], [6.157, -0.017, 4.891], [6.15, 1.536, 5.948], [3.075, 1.536, 5.986], [0.003, 7.689, 6.004], [0.003, 4.62, 6.003], [3.081, 7.685, 6.009], [3.082, 4.624, 6.006], [4.642, 1.535, 7.04], [1.504, 1.535, 7.036], [4.622, 7.671, 7.105], [4.62, 4.636, 7.102], [1.546, 4.635, 7.105], [1.544, 7.67, 7.108], [4.629, 3.065, 8.145], [4.631, 0.007, 8.148], [1.513, 0.009, 8.14], [1.516, 3.062, 8.138], [4.657, 6.153, 8.214], [1.537, 6.152, 8.23], [3.074, 2.74, 9.143], [3.074, 0.328, 9.146], [6.151, 3.138, 9.242], [6.151, 9.176, 9.248], [0.019, 6.13, 9.297], [3.116, 6.153, 9.429], [2.856, 8.309, 11.192], [2.871, 4.005, 11.185], [6.123, 1.538, 11.184], [6.001, 4.544, 11.412], [6.019, 7.734, 11.398], [3.801, 6.159, 12.165], [3.577, 1.544, 11.969], [1.503, 0.386, 12.86], [1.498, 2.709, 12.848], [1.667, 5.006, 13.043], [1.666, 7.325, 13.061], [3.814, 8.498, 13.81], [3.81, 3.825, 13.818], [5.598, 1.556, 13.848], [5.791, 6.161, 13.934], [2.579, 1.549, 14.947], [2.642, 6.158, 15.054], [0.66, 3.802, 15.013], [0.664, 8.533, 15.025], [4.684, 2.7, 15.948], [4.728, 7.325, 15.907], [4.717, 5.002, 15.912], [4.693, 0.398, 15.898], [0.663, 6.137, 16.893], [0.67, 1.596, 16.879], [2.595, 3.816, 16.898], [2.622, 8.498, 16.878], [5.65, 3.862, 18.007], [5.82, 8.496, 17.886], [3.645, 6.146, 17.914], [3.775, 1.548, 18.009]]}, "structure_relaxed_in_r2scan": {"lattice_angstrom": [[6.157, 0.0, 0.0], [0.0, 9.236, 0.0], [-1.352, 4.292, 33.717]], "species": ["Cu", "Cu", "Cu", "Cu", "Al", "Al", "Al", "Al", "Al", "Al", "Al", "Al", "Cu", "Cu", "Cu", "Si", "Si", "Si", "Si", "Si", "Si", "C", "C", "C", "C", "C", "C", "Si", "Si", "Si", "Si", "Si", "Si", "C", "C", "C", "C", "C", "C", "Si", "Si", "Si", "Si", "Si", "Si", "C", "C", "C", "C", "C", "C", "Si", "Si", "Si", "Si", "Si", "Si", "C", "C", "C", "C", "C", "C", "Si", "Si", "Si", "Si", "Si", "Si", "C", "C", "C", "C", "C", "C", "Si", "Si", "Si", "Si", "Si", "Si", "C", "C", "C", "C", "C", "C", "Si", "Si", "Si", "Si", "Si", "Si", "C", "C", "C", "C", "C", "C", "Si", "Si", "Si", "Si", "Si", "Si", "C", "C", "C", "C", "C", "C", "Si", "Si", "Si", "Si", "Si", "Si", "C", "C", "C", "C", "C", "C", "Si", "Si", "Si", "Si", "Si", "Al", "Al", "Al", "Al", "Al", "Al", "Al", "Al", "Cu", "Cu", "Cu", "Cu", "Al", "Al", "Al", "Al", "Al", "Al", "Al", "Al", "Cu", "Cu", "Cu", "Cu", "Al", "Al", "Al", "Al", "Al", "Al", "Al", "Al"], "cartesian_positions_angstrom": [[3.044, 0.756, -14.779], [3.084, 5.396, -14.784], [3.057, 7.692, -14.771], [3.066, 3.079, -14.745], [5.201, 4.057, -14.076], [5.202, 8.998, -13.896], [0.935, 2.086, -14.065], [0.929, 6.418, -13.921], [1.774, 8.907, -12.903], [4.378, 6.502, -12.924], [3.573, 1.796, -12.526], [2.652, 4.378, -12.491], [0.095, 4.902, -12.085], [6.074, 1.24, -12.057], [-0.004, 7.697, -11.921], [1.521, 1.527, -10.407], [4.661, 4.634, -10.407], [4.404, 7.676, -10.356], [1.754, 7.721, -10.357], [1.442, 4.629, -10.303], [4.69, 1.536, -10.3], [1.553, 3.068, -9.283], [4.608, 3.095, -9.279], [4.593, 9.229, -9.257], [4.585, 6.142, -9.259], [1.564, 6.168, -9.258], [1.575, 0.019, -9.257], [0.01, 9.227, -8.198], [6.148, 6.171, -8.197], [0.002, 3.08, -8.181], [3.08, 3.082, -8.174], [3.081, 6.145, -8.148], [3.077, 0.014, -8.145], [0.004, 4.624, -7.098], [6.156, 1.536, -7.098], [0.001, 7.699, -7.093], [3.082, 1.553, -7.071], [3.075, 4.608, -7.07], [3.079, 7.697, -7.072], [1.536, 1.542, -5.991], [4.622, 4.617, -5.992], [4.623, 1.542, -5.989], [1.538, 7.696, -5.991], [4.62, 7.698, -5.991], [1.535, 4.618, -5.989], [1.536, 3.079, -4.9], [1.537, 6.157, -4.901], [1.537, 0.001, -4.903], [4.622, 3.08, -4.901], [4.62, 6.157, -4.904], [4.62, 0.001, -4.902], [3.079, 0.0, -3.81], [3.079, 3.079, -3.81], [3.079, 6.157, -3.81], [6.157, 0.0, -3.81], [6.157, 3.079, -3.81], [6.157, 6.157, -3.81], [3.079, 1.539, -2.721], [3.079, 4.618, -2.721], [3.079, 7.696, -2.721], [6.157, 1.539, -2.721], [6.157, 4.618, -2.721], [6.157, 7.696, -2.721], [4.618, 7.696, -1.633], [4.618, 1.539, -1.633], [4.618, 4.618, -1.633], [1.539, 7.696, -1.633], [1.539, 1.539, -1.633], [1.539, 4.618, -1.633], [4.618, 0.0, -0.544], [4.618, 3.079, -0.544], [4.618, 6.157, -0.544], [1.539, 0.0, -0.544], [1.539, 3.079, -0.544], [1.539, 6.157, -0.544], [0.0, 6.157, 0.544], [0.0, 0.0, 0.544], [0.0, 3.079, 0.544], [3.079, 6.157, 0.544], [3.079, 0.0, 0.544], [3.079, 3.079, 0.544], [0.0, 7.696, 1.633], [0.0, 1.539, 1.633], [0.0, 4.618, 1.633], [3.079, 7.696, 1.633], [3.079, 1.539, 1.633], [3.079, 4.618, 1.633], [1.539, 4.618, 2.721], [1.539, 7.696, 2.721], [1.539, 1.539, 2.721], [4.618, 4.618, 2.721], [4.618, 7.696, 2.721], [4.618, 1.539, 2.721], [1.539, 6.157, 3.81], [1.539, 0.0, 3.81], [1.539, 3.079, 3.81], [4.618, 6.157, 3.81], [4.618, 0.0, 3.81], [4.618, 3.079, 3.81], [3.076, 3.087, 4.905], [3.077, 6.156, 4.908], [3.076, -0.011, 4.906], [6.157, 3.093, 4.892], [6.157, 6.157, 4.908], [6.157, -0.017, 4.893], [6.149, 1.538, 5.936], [3.071, 1.538, 5.984], [-0.001, 7.689, 6.006], [-0.0, 4.623, 6.004], [3.074, 7.685, 6.014], [3.074, 4.625, 6.011], [4.642, 1.536, 7.031], [1.497, 1.537, 7.031], [4.615, 7.671, 7.111], [4.615, 4.639, 7.106], [1.536, 4.641, 7.118], [1.534, 7.668, 7.122], [4.629, 3.061, 8.132], [4.627, 0.013, 8.139], [1.501, 0.015, 8.138], [1.504, 3.059, 8.134], [4.646, 6.153, 8.215], [1.516, 6.152, 8.256], [3.07, 2.751, 9.137], [3.066, 0.334, 9.139], [6.14, 3.111, 9.241], [6.139, 9.219, 9.249], [-0.019, 6.129, 9.328], [3.112, 6.147, 9.436], [2.995, 8.371, 11.203], [3.019, 3.973, 11.189], [6.156, 1.54, 11.214], [6.02, 4.5, 11.388], [6.027, 7.79, 11.366], [3.812, 6.176, 12.121], [3.659, 1.568, 12.156], [1.559, 0.396, 12.856], [1.542, 2.734, 12.827], [1.704, 5.015, 12.999], [1.69, 7.335, 13.011], [3.808, 8.482, 13.824], [3.846, 3.876, 13.812], [5.72, 1.58, 13.885], [5.818, 6.192, 13.846], [2.627, 1.579, 14.925], [2.684, 6.177, 14.997], [0.732, 3.836, 14.986], [0.738, 8.537, 15.0], [4.747, 2.737, 15.913], [4.792, 7.342, 15.837], [4.798, 5.035, 15.856], [4.751, 0.413, 15.868], [0.736, 6.19, 16.854], [0.716, 1.605, 16.845], [2.675, 3.874, 16.863], [2.672, 8.52, 16.847], [5.742, 3.903, 17.943], [5.829, 8.508, 17.859], [3.766, 6.187, 17.877], [3.823, 1.578, 17.934]]}}], "notes_on_the_results": {"notes": ["at electron barriers under 0.02 eV the Fermi level is inside r²SCAN's own conduction band, whose electrons may hold the barrier up", "the search could add or remove atoms at the chemical potentials given, as if from a reservoir, and the interface energy includes what that gained; had the two crystals been their only source, with pure elements left over, the same cells would give 2.26 J/m², or less if those elements reacted in turn"]}, "run_times": ["structure search with the learned potential PET-MAD, 2 runs (110 to 160 atoms): 1,098 to 1,132 s each on 16 vCPUs (AMD EPYC).", "r²SCAN relaxation in our DFT code, 2 runs (110 to 160 atoms): 115 to 186 s each on 16 vCPUs (AMD EPYC, Intel Xeon).", "r²SCAN single point in our DFT code (110 atoms): 222 s on 16 vCPUs (Intel Xeon).", "r²SCAN single point in our DFT code (160 atoms): 151 s on 16 vCPUs (AMD EPYC)."]}